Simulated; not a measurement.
{"material": "Fd-3m Bi₂Ru₂O₇(111) on Fm-3m Cu(111)", "family": "joints between two conductors", "design": {"substrate": "Cu", "film": "Bi2Ru2O7", "fit": 1}, "method": "One abrupt interface between two stoichiometric slabs in vacuum, at 0 K, with the film strained to the substrate. Indices are on the axes of each space group's standard setting. Each crystal was relaxed beforehand in r²SCAN+rVV10 in VASP. The learned potential PET-MAD ranked its faces and endings, and with D3 chose the arrangement, and but for magnetic metals and some other magnets set the film's thinning and inner displacements and each slab's far face, which DFT holds as they are. r²SCAN+rVV10 in our DFT code (PAW, 480 eV, dipole correction) relaxed up to 6 Å on each side of the interface, and the same atoms of each slab alone, for up to three pairs of endings. The values are those of the pair with the highest work of separation less the cost of its two cuts, which is the potential's less what the bare slabs gain in DFT.", "check_against_measurements": {"summary": "The works were compared with published values for 30 pairs. The 6 pairs of solid elements, whose values rest on estimated surface energies, were 0.27 J/m² off (root mean square), but the 24 of a metal on a carbide, nitride or boride, mostly measured as liquid drops and then raised by 28% (the median by which the solid metals' calculated surface energies exceed their liquids' measured surface tensions), were 1.3 J/m² too high on average, and their differences hardly beat predicting none (1.15 against 1.26 J/m²). The work functions of 41 faces, nearly all of elements, were 0.31 eV off, and 0.11 eV too low on average. Works between other compounds, and the distance, are unchecked. About a fifth of the library was added after this comparison: most of its magnets, ordered alloys and semimetals, every crystal of over 24 atoms, and those with Pr, Nd or a noble gas.", "properties": {"work of separation": {"bar": "missed, with an error in a change of 1.18 J/m², against a bar of 0.45 and 1.44 for predicting no change", "least_change_taken_as_resolved": "1.45 J/m²"}, "contact potential": {"bar": "missed, with an error in a change of 0.41 eV, against a bar of 0.30 and 0.82 for predicting no change", "least_change_taken_as_resolved": "0.45 eV"}}}, "warnings": ["Nothing tests how far the two crystals would react in time, or whether this interface could be grown. Other faces, endings or oxygen contents can give very different values."], "caution": "Some of these results are doubtful; see the notes after them.", "substrate": {"formula": "Cu", "space_group": "Fm-3m", "lattice_lengths_A": [3.569, 3.569, 3.569], "face": "(111)", "cells_in_the_ending": 1, "outer_planes_before_relaxing": "Cu, Cu at 2.1 Å", "bare_work_function_eV": 4.9}, "film": {"formula": "Bi2Ru2O7", "space_group": "Fd-3m", "lattice_lengths_A": [10.266, 10.266, 10.266], "face": "(111)", "cells_in_the_ending": 1, "outer_planes_before_relaxing": "O₄, Bi₃Ru at 1.0 Å, O₄ at 2.0 Å", "on_the_relaxed_bare_face": "each element's outermost atom lies at a depth of 0.0 Å for O, 1.1 Å for Ru and 1.1 Å for Bi", "note": "The lattice lengths are the unstrained crystal's, and the bare levels the strained film's.", "bare_work_function_eV": 5.46}, "fit": "1 cell of Bi₂Ru₂O₇(111) on 9 of Cu(111), with [1-10] along [10-1], in 49.7 Å² and 98 atoms; the film is strained by +4.3% and +4.3% in the plane and −2.1% along its normal", "values": {"work_of_separation_J_per_m2": 1.88, "shortest_distance_across_A": 2.0, "contact_potential_eV": 0.56}, "standard_errors": {}, "definitions": {"work_of_separation_J_per_m2": "The energy to part the interface into two relaxed slabs, with the film still strained.", "shortest_distance_across_A": "The shortest distance between an atom of the substrate and one of the film.", "contact_potential_eV": "The film's work function less the substrate's, on the bare faces that join."}, "search": ["the learned potential PET-MAD, with D3's dispersion, relaxed 32 placings of 2 pairs of endings, and has a work of separation of 2.04 J/m² for this one", "Bi₂Ru₂O₇ ends, before relaxing and in one cell of its face, in O₄, Bi₃Ru at 1.0 Å, O₄ at 2.0 Å"], "other_endings": ["in the same DFT with Bi₂Ru₂O₇ ending in O₃, BiRu₃ at 0.5 Å, O₃ at 0.9 Å, O₄ at 2.5 Å, which ranks 0.29 J/m² behind: contact potential −1.09 eV and work of separation 1.59 J/m², with a bare work function of 3.81 eV for Bi₂Ru₂O₇ and O–Cu nearest across (its joined cell's furthest atom, of Bi, moved 0.28 Å; less sure, for a slab that may have changed form)"], "bonding": "shortest distance across 2.00 Å (O–Cu, the film's atom first); contacts within 1.17 times their covalent radii and 0.7 Å of both atoms' shortest: O–Cu 16.1 per nm² at 2.00–2.17 Å, Ru–Cu 2.0 per nm² at 2.71 Å", "structure": {"cell_A": [[7.572, 0.0, 0.0], [-3.786, 6.557, 0.0], [0.0, 0.0, 35.84]], "symbols": "Cu Cu Cu Cu Cu Cu Cu Cu Cu Cu Cu Cu Cu Cu Cu Cu Cu Cu Cu Cu Cu Cu Cu Cu Cu Cu Cu Cu Cu Cu Cu Cu Cu Cu Cu Cu Cu Cu Cu Cu Cu Cu Cu Cu Cu Cu Cu Cu Cu Cu Cu Cu Cu Cu O O O Bi Ru Ru Ru O O O O O O O Bi Bi Bi Ru O O O O O O O Bi Ru Ru Ru O O O O O O O Bi Bi Bi Ru O O O O", "substrate_atoms": 54, "positions_from_the_learned_potential_A": [[1.26, 0.72, 7.01], [-0.0, 1.45, 9.04], [0.0, 0.0, 11.07], [1.26, 0.73, 13.09], [0.01, 1.47, 15.12], [-0.0, 0.01, 17.08], [0.0, 2.91, 7.01], [-1.26, 3.64, 9.04], [-1.26, 2.19, 11.07], [0.0, 2.93, 13.13], [-1.26, 3.66, 15.22], [-1.26, 2.21, 17.17], [-1.26, 5.1, 7.01], [-2.52, 5.82, 9.04], [-2.52, 4.37, 11.07], [-1.25, 5.1, 13.13], [-2.52, 5.83, 15.13], [5.03, 4.35, 17.21], [3.79, 0.72, 7.01], [2.52, 1.45, 9.04], [2.53, 0.0, 11.07], [3.79, 0.72, 13.11], [2.52, 1.46, 15.11], [2.53, 0.0, 17.16], [2.52, 2.91, 7.01], [1.26, 3.64, 9.04], [1.27, 2.19, 11.07], [2.52, 2.92, 13.11], [1.25, 3.64, 15.2], [1.3, 2.19, 17.23], [1.26, 5.1, 7.01], [-0.0, 5.82, 9.04], [0.0, 4.37, 11.07], [1.25, 5.1, 13.12], [0.01, 5.83, 15.21], [0.0, 4.38, 17.28], [6.31, 0.72, 7.01], [5.05, 1.45, 9.04], [5.05, 0.0, 11.07], [6.31, 0.73, 13.09], [5.06, 1.46, 15.11], [5.03, 0.02, 17.21], [5.05, 2.91, 7.01], [3.79, 3.64, 9.04], [3.79, 2.19, 11.07], [5.06, 2.92, 13.11], [3.79, 3.65, 15.1], [3.79, 2.19, 17.06], [3.79, 5.1, 7.01], [2.52, 5.82, 9.04], [2.53, 4.37, 11.07], [3.79, 5.1, 13.09], [2.52, 5.84, 15.11], [2.53, 4.37, 17.12], [-1.3, 5.1, 28.83], [1.49, 5.16, 28.81], [0.01, 2.62, 28.76], [7.29, 0.46, 28.78], [-1.85, 3.37, 28.4], [0.03, 6.36, 28.46], [1.9, 3.31, 28.41], [5.33, 1.29, 28.37], [2.33, 1.3, 28.08], [3.8, 3.84, 28.04], [-1.54, 3.42, 26.51], [1.61, 3.46, 26.52], [-0.03, 6.14, 26.55], [-0.06, 0.15, 26.72], [2.04, 0.99, 25.85], [3.63, 4.4, 25.79], [5.85, 1.26, 25.47], [0.01, 4.37, 25.58], [3.78, 2.26, 25.17], [1.57, 5.18, 24.63], [-1.39, 5.23, 24.57], [-0.07, 2.6, 24.62], [6.16, 0.81, 23.2], [1.54, 0.85, 23.07], [3.8, 4.74, 23.13], [3.59, 2.44, 22.78], [1.93, 5.48, 22.75], [0.05, 2.08, 22.72], [-1.87, 5.47, 22.75], [1.6, 3.46, 22.25], [-1.49, 3.47, 22.24], [0.02, 6.07, 22.24], [2.34, 5.63, 20.8], [-2.21, 5.69, 20.78], [-0.07, 1.7, 20.8], [3.8, 2.29, 20.59], [-1.69, 3.14, 20.05], [-0.24, 6.53, 20.05], [2.04, 3.59, 19.88], [-3.76, 6.55, 19.8], [0.01, 4.45, 19.3], [1.53, 0.8, 18.7], [6.17, 0.85, 18.65], [3.75, 4.82, 18.72]], "relaxed_positions_A": [[1.26, 0.72, 7.01], [-0.0, 1.45, 9.04], [0.0, 0.0, 11.07], [1.27, 0.73, 13.11], [0.02, 1.46, 15.17], [0.0, 0.01, 17.14], [0.0, 2.91, 7.01], [-1.26, 3.64, 9.04], [-1.26, 2.19, 11.07], [0.01, 2.92, 13.15], [-1.26, 3.65, 15.25], [-1.25, 2.2, 17.22], [-1.26, 5.1, 7.01], [-2.52, 5.82, 9.04], [-2.52, 4.37, 11.07], [-1.25, 5.1, 13.15], [-2.52, 5.82, 15.17], [5.04, 4.34, 17.25], [3.79, 0.72, 7.01], [2.52, 1.45, 9.04], [2.53, 0.0, 11.07], [3.8, 0.72, 13.12], [2.52, 1.45, 15.14], [2.53, -0.01, 17.2], [2.52, 2.91, 7.01], [1.26, 3.64, 9.04], [1.27, 2.19, 11.07], [2.53, 2.92, 13.12], [1.26, 3.63, 15.24], [1.31, 2.19, 17.28], [1.26, 5.1, 7.01], [-0.0, 5.82, 9.04], [0.0, 4.37, 11.07], [1.26, 5.09, 13.14], [0.01, 5.83, 15.24], [0.01, 4.37, 17.34], [6.31, 0.72, 7.01], [5.05, 1.45, 9.04], [5.05, 0.0, 11.07], [6.32, 0.73, 13.11], [5.07, 1.45, 15.14], [5.03, 0.01, 17.25], [5.05, 2.91, 7.01], [3.79, 3.64, 9.04], [3.79, 2.19, 11.07], [5.07, 2.92, 13.12], [3.8, 3.65, 15.13], [3.8, 2.18, 17.08], [3.79, 5.1, 7.01], [2.52, 5.82, 9.04], [2.53, 4.37, 11.07], [3.8, 5.1, 13.11], [2.53, 5.83, 15.16], [2.54, 4.37, 17.18], [-1.29, 5.09, 28.89], [1.5, 5.15, 28.87], [0.02, 2.62, 28.82], [7.3, 0.46, 28.84], [-1.84, 3.37, 28.46], [0.04, 6.35, 28.52], [1.91, 3.3, 28.47], [5.34, 1.29, 28.43], [2.34, 1.3, 28.14], [3.81, 3.84, 28.1], [-1.53, 3.42, 26.57], [1.62, 3.46, 26.58], [-0.02, 6.13, 26.61], [-0.04, 0.15, 26.78], [2.06, 0.99, 25.91], [3.64, 4.4, 25.85], [5.86, 1.26, 25.53], [0.02, 4.37, 25.64], [3.8, 2.26, 25.23], [1.58, 5.18, 24.69], [-1.38, 5.23, 24.63], [-0.06, 2.6, 24.68], [6.19, 0.81, 23.25], [1.54, 0.87, 23.12], [3.81, 4.81, 23.16], [3.49, 2.31, 22.84], [1.97, 5.48, 22.81], [0.04, 2.12, 22.77], [-1.88, 5.46, 22.81], [1.59, 3.48, 22.33], [-1.46, 3.48, 22.32], [0.02, 6.12, 22.32], [2.3, 5.66, 20.83], [-2.18, 5.66, 20.83], [-0.03, 1.74, 20.83], [3.75, 2.24, 20.68], [-1.71, 3.17, 20.13], [-0.18, 6.51, 20.11], [2.02, 3.57, 19.92], [-3.74, 6.54, 19.86], [-0.01, 4.41, 19.37], [1.53, 0.78, 18.76], [6.23, 0.79, 18.65], [3.79, 4.81, 18.8]], "largest_force_eV_per_A": 0.098}, "notes_on_the_results": {"warnings": ["In the joined cell, through much of the slab of Bi₂Ru₂O₇, some distances between neighbours have changed by about 0.3 Å beyond any strain, so it may no longer have the structure that is named."]}, "run_times": ["structure search with the learned potential PET-MAD and D3 (98 atoms): 293 s on 16 vCPUs (AMD EPYC).", "r²SCAN+rVV10 relaxation of a slab in our DFT code, 5 runs (44 to 98 atoms): 67 to 1,406 s each on 16 vCPUs (AMD EPYC, Intel Xeon).", "r²SCAN+rVV10 single point of a slab in our DFT code, 5 runs (44 to 98 atoms): 46 to 543 s each on 16 vCPUs (AMD EPYC, Intel Xeon)."]}